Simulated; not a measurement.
{"property": "core-level binding energies and their shifts (XPS)", "surface": "hydroxylated α-Al₂O₃(0001), with 15.3 bridging OH per nm²", "species": "GaEt3 (triethylgallium), adsorbed whole. Its Ga is bonded to 1 O of the surface.", "structure_from": "r²SCAN+rVV10 in our DFT code relaxed it, after a search with a learned potential. It's the lowest structure found in which the adsorbate stays whole, and its reactions, which may lead lower, weren't searched for. In that functional it lies at -1.29 eV from the clean slab and the free adsorbate.", "series": ["Core levels after adsorption of compounds of Ga on hydroxylated α-Al₂O₃(0001), with 15.3 bridging OH per nm², changing the ligands", "Core levels after adsorption of the compounds MEt3 on hydroxylated α-Al₂O₃(0001), with 15.3 bridging OH per nm², changing the central atom M", "Core levels after adsorption of GaEt3 on hydroxylated crystalline oxides, changing the oxide", "Core levels after adsorption of GaEt3 on the metals, nitrides and oxides that meet in selective deposition, changing the surface", "Core levels after adsorption of GaEt3 on α-Al₂O₃(0001), changing how the surface is ended"], "slab": "The slab was cut from the bulk crystal, with 4 Al–O₃–Al layers, of which the lowest is held. Each outer Al was replaced by three H. Its back is bare and relaxed. Here its cell has 49 Al, 84 O, 36 H, Ga and 6 C in all, on 1.37 nm², which makes 0.73 of the added species per nm².", "definition": "A binding energy is the energy that takes one electron out of that atom's core shell, with the other electrons relaxed and the nuclei held, as in the main line of an X-ray photoelectron spectrum (XPS). It counts from the clean face's vacuum level, with the substrate's own lines held where they are on the clean face, as spectra are aligned in practice. A measured spectrum counts from the sample's Fermi level, and so lies several eV lower, so it's the distances between the lines here, the substrate's included, that compare with one. A shift is this line less the other, so that a positive one is a higher binding energy. Its initial-state part is the change in the depth of the shell's Kohn–Sham level without a hole, and its final-state part is the rest, which is negative where the hole is better screened. Satellites, multiplets and vibrations are left out.", "method": "Plane-wave PAW DFT in VASP 6.6.1, in r²SCAN, HSE06 and PBEsol, all on that one structure, with a cutoff of 450 eV, real-space projectors, Gaussian smearing of 0.05 eV, the Γ point, and the Coulomb kernel cut off across the vacuum. The PAW files are Al_GW, O, H, Ga_d and C. Each energy is the difference of two self-consistent total energies, with and without the hole (ΔSCF). The hole is spherical and has no spin, and the rest of the core is frozen. The runs have no spin. The electron leaves the slab. Our own classical correction turns the thin slab, with a hole in every cell, into a thick solid with one hole. It treats the hole as a charge in a layered dielectric (after Komsa and Pasquarello, Phys. Rev. Lett. 110, 095505, 2013), whose permittivity is the slab's own answer to a field in r²SCAN. With a hole the bands' fillings are held, with few or no empty bands, so VASP's warnings of too few bands and of their order are expected. The energy is minimised until a step gains under 3 meV, or for at most 16 steps (twice, if those still gain over 30), in PBEsol from the ground state's orbitals, and then in each other functional from the last one's. That aims at the state which grows out of the ground state, though where the hole pulls an empty level down, electrons can drift into it. Charges are Bader's, from critic2, and count the hole's own. They're only a rough guide to a shift, since a hole makes its atom's basin swell, and the border between two atoms of one element moves easily. So a species' gain of Bader electrons overstates what the hole draws from the slab, most of all where its atom is bonded to the surface. A bond here is a distance within about 0.4 Å of the sum of two covalent radii.", "scale": "The calculation gives only differences, so each functional is made to match one measured line of each element, which no shift depends on: Ga 2p3/2 at 1116.4 eV from the Fermi level in gallium (as given by the X-Ray Data Booklet), with HSE06 made to match r²SCAN on GaMe3 gas instead; C 1s at 290.84 eV in CH4 gas (as given by Wang and Chong, 2025); O 1s at 539.9 eV in H2O gas (as given by Ozaki et al., 2016); Al 2p3/2 at 72.7 eV from the Fermi level in aluminium (as given by Preobrajenski et al., 2021), with HSE06 made to match r²SCAN on AlCl3 gas instead. ", "known_errors": "Our lab check was on OH, water and small molecules on oxides, half of them on TiO₂. r²SCAN missed 14 measured shifts between two lines of one element in one sample by 0.30 eV on average, or 11% of their mean size (HSE06 by 0.31 eV and PBEsol by 0.29 eV), and by 1.1 at most, and had the right sign in 14 of the 14 of 0.2 eV or more. It missed 4 distances between lines of unlike elements by 0.34 eV on average, or 0.16% (HSE06 by 0.26 eV and PBEsol by 0.53 eV), and by 0.5 at most. That met our own marks. It had no case like this one, with such a species on this sort of substrate, so these values' errors may be larger. The scale of Ga and Al is set in a metallic crystal, and carries over to other materials less well. On such scales r²SCAN's binding energies of gases were off from measurements by -0.1 to +0.1 eV for Sn, -1.2 to -0.3 eV for Ti, -1.1 to -0.3 eV for Cr, +0.3 to +0.4 eV for Fe and +0.2 to +0.9 eV for Co (at most 0.3%), and no other element was tested. A distance between such a line and another element's has that error too, and shifts between like compounds should be surer. On the molecules by which we chose the PAW files, r²SCAN's shifts differed on average from those of all-electron PySCF, whose whole core relaxes, by 0.04 eV for Ga (2%; 4 molecules; 0.29 eV in the final-state part alone), 0.05 eV for C (1%; 10 molecules; 0.03 eV in the final-state part alone), 0.03 eV for O (2%; 8 molecules; 0.05 eV in the final-state part alone) and 0.15 eV for Al (6%; 6 molecules; 0.09 eV in the final-state part alone). In tests on a few insulators and semiconductors, a line moved by 0.03 eV on average and 0.16 at most with the holes twice as far apart, at the same coverage (21 holes, in PBEsol); by 0.03 eV on average and 0.10 at most with a thicker slab (9 holes, in PBEsol); by 0.01 eV on average and 0.08 at most with a finer k-mesh (15 holes, in PBEsol); by 0.03 eV on average and 0.13 at most with a cutoff of 600 eV and exact projectors (9 holes, in r²SCAN). Between our thin slabs of one compound, the distance of the substrate's own lines from each other varies by up to about 0.4 eV (0.7 in SrTiO₃). No shift of a surface species from a free molecule was checked against measurements, and such a one also has the error of the face's vacuum level. The lines are for this coverage, and include the field of the species in the other cells. In three PBEsol tests outside metals, a quarter of the coverage moved a line by 0.14 to 0.37 eV, or 14 to 27% of the species' change to the vacuum level. A line also depends on its structure: bonds 0.02 Å shorter moved one molecule's Hf 4f by 0.22 eV.", "substrate": {"about": "Its own lines are of a hole on one atom near the clean slab's middle, which is only 4 Å under its outermost atoms, moved by their initial-state shifts to the mean of that element's atoms there.", "binding_energy_eV": {"Al 2p3/2": {"r²SCAN": 77.52, "HSE06": 77.42, "PBEsol": 77.28}, "O 1s": {"r²SCAN": 534.24, "HSE06": 534.16, "PBEsol": 534.34}}, "standard_deviation_of_those_atoms'_levels_in_r²SCAN_eV": {"Al": 0.13, "O": 0.04}, "electronic_permittivity_in_the_slab's_middle_in_r²SCAN": 3.1, "change_of_the_vacuum_level_from_the_clean_face's_in_r²SCAN_eV": 0.54}, "lines": [{"line": "Ga 2p3/2", "atom": "Ga1", "which_is": "Ga in GaEt3, bonded to 3 C, and to O of the surface", "atoms_like_it_with_itself": 1, "bond_lengths_ang": {"C": [2.01, 2.01, 2.01], "surface O": [2.13]}, "height_over_the_clean_face's_outermost_heavy_atom_ang": 2.3, "binding_energy_eV": {"r²SCAN": 1120.68, "HSE06": 1120.68, "PBEsol": 1120.56}, "shifts": [{"from": "free GaEt3's Ga bonded to 3 C", "eV": {"r²SCAN": -2.09, "HSE06": -2.09, "PBEsol": -2.11}, "initial-state_part_in_r²SCAN_eV": -1.17, "final-state_part_in_r²SCAN_eV": -0.92}], "in_r²SCAN": {"bader_charge_without_and_with_the_hole_e": [1.3, 1.55], "species'_gain_of_bader_electrons_with_the_hole": 0.14, "correction_for_the_hole's_images_already_included_eV": 2.53}}, {"line": "C 1s", "atom": "C2", "which_is": "C in GaEt3, bonded to 2 H, C and Ga", "atoms_like_it_with_itself": 3, "bond_lengths_ang": {"H": [1.1, 1.1], "C": [1.54], "Ga": [2.01]}, "height_over_the_clean_face's_outermost_heavy_atom_ang": 2.8, "binding_energy_eV": {"r²SCAN": 287.91, "HSE06": 287.92, "PBEsol": 288.03}, "shifts": [{"from": "free GaEt3's C bonded to 2 H, C and Ga", "eV": {"r²SCAN": -1.57, "HSE06": -1.59, "PBEsol": -1.58}, "initial-state_part_in_r²SCAN_eV": -0.71, "final-state_part_in_r²SCAN_eV": -0.86}], "in_r²SCAN": {"bader_charge_without_and_with_the_hole_e": [-0.39, -1.18], "species'_gain_of_bader_electrons_with_the_hole": 0.1, "range_of_the_like_atoms'_initial-state_shifts_from_this_one_eV": [-0.03, 0.07], "correction_for_the_hole's_images_already_included_eV": 2.58}}, {"line": "C 1s", "atom": "C3", "which_is": "C in GaEt3, bonded to 3 H and C", "atoms_like_it_with_itself": 3, "bond_lengths_ang": {"H": [1.09, 1.09, 1.1], "C": [1.54]}, "height_over_the_clean_face's_outermost_heavy_atom_ang": 3.1, "binding_energy_eV": {"r²SCAN": 288.85, "HSE06": 288.85, "PBEsol": 288.86}, "shifts": [{"from": "free GaEt3's C bonded to 3 H and C", "eV": {"r²SCAN": -1.47, "HSE06": -1.48, "PBEsol": -1.48}, "initial-state_part_in_r²SCAN_eV": -0.58, "final-state_part_in_r²SCAN_eV": -0.89}], "in_r²SCAN": {"bader_charge_without_and_with_the_hole_e": [0.01, -1.08], "species'_gain_of_bader_electrons_with_the_hole": 0.07, "range_of_the_like_atoms'_initial-state_shifts_from_this_one_eV": [-0.01, 0.04], "correction_for_the_hole's_images_already_included_eV": 2.61}}, {"line": "O 1s", "atom": "O4", "which_is": "surface O bonded to H and 2 Al, and to Ga of the species", "atoms_like_it_with_itself": 1, "bond_lengths_ang": {"H": [0.98], "Al": [1.88, 2.09], "species Ga": [2.13]}, "hydrogen_bonds": ["donated to O, 2.06 Å from the H", "donated to O, 2.06 Å from the H"], "height_over_the_clean_face's_outermost_heavy_atom_ang": 0.1, "binding_energy_eV": {"r²SCAN": 535.95, "HSE06": 535.9, "PBEsol": 535.93}, "shifts": [{"from": "the substrate's own line", "eV": {"r²SCAN": 1.71, "HSE06": 1.74, "PBEsol": 1.59}, "initial-state_part_in_r²SCAN_eV": 1.49, "final-state_part_in_r²SCAN_eV": 0.22}], "in_r²SCAN": {"bader_charge_without_and_with_the_hole_e": [-1.48, -0.93], "correction_for_the_hole's_images_already_included_eV": 2.32}}], "agreement_of_the_functionals": {"shifts_whose_sign_they_agree_on": 4, "shifts_whose_sign_they_disagree_on": 0, "their_mean_span": "0.05 eV, or 3% of the shifts' mean size"}, "clean_face's_top_atoms'_binding_energies_in_r²SCAN_eV": ["O bonded to H and 2 Al, 0.0 Å deep: 535.89", "O bonded to 4 Al, 2.2 Å deep: 534.48"], "structure": {"about": "In Å, with z along the outward normal. The atoms with lines are numbered, and the rest of the species and the slab's nearest atoms follow.", "cell_ang": [[12.576, 0.0, 0.0], [-6.288, 10.891, 0.0], [0.0, 0.0, 21.0]], "atoms": ["Ga1 0.00 0.00 0.00", "C2 -1.81 -0.65 0.59", "C3 -2.90 0.40 0.84", "O4 0.11 0.09 -2.13", "H -3.77 -0.01 1.37", "H -2.52 1.23 1.45", "H -3.29 0.85 -0.08", "H -2.20 -1.50 0.02", "H -1.53 -1.08 1.56", "C 1.84 2.22 0.81", "C 0.35 1.87 0.62", "H 2.41 2.19 -0.12", "H 1.98 3.22 1.25", "H 2.32 1.51 1.49", "H -0.13 1.89 1.61", "H -0.16 2.66 0.06", "C 1.11 -2.73 0.80", "C 1.42 -1.23 0.71", "H 0.09 -2.90 1.15", "H 1.21 -3.24 -0.16", "H 1.77 -3.25 1.49", "H 2.43 -1.07 0.32", "H 1.48 -0.83 1.73", "H 0.85 0.73 -2.23", "H 2.14 -1.67 -1.41", "Al 0.46 -1.44 -3.16", "H 1.24 2.96 -1.42", "H -2.31 -0.23 -1.42", "H -1.34 1.92 -1.39", "H -0.31 -2.82 -1.42", "Al -1.36 0.65 -3.51", "H 1.70 -3.95 -2.25", "H 3.26 0.29 -1.42", "O 0.94 -4.56 -2.27", "H -2.79 -2.39 -2.25", "O -4.45 1.67 -2.26", "H -3.70 2.29 -2.25", "O -1.58 2.11 -2.30", "O -2.49 -0.33 -2.36", "O 1.09 2.77 -2.34", "O 2.00 -1.90 -2.33", "O 3.64 3.22 -2.26", "O -0.91 -0.94 -4.39", "O 2.90 0.57 -2.27", "O -0.67 -2.53 -2.26", "O 1.57 -0.46 -4.40", "O -0.16 1.78 -4.40"]}, "run_times": ["the ground state of a slab in VASP, in PBEsol and then r²SCAN and then HSE06, with its answer to a field (176 atoms): 1,594 s on 16 vCPUs (Intel Xeon).", "a core hole of a slab in VASP, in PBEsol and then r²SCAN and then HSE06, 4 runs (176 atoms): 828 to 1,506 s each on 16 vCPUs (AMD EPYC, Intel Xeon)."]}